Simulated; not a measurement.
{"formula": "RbNa6SbO6", "space_group": "R-3m", "property": "band gap", "method": {"name": "HSE06, without phonons or spin–orbit coupling, but for the values that name the coupling", "program": "dft", "known_error": "In our tests on 31 oxides and halides of Zn, Cd, Ga, In, Ge, Sn or Sb, HSE06's gap was nearly always narrower than the measured one, by 0.55 eV on average."}, "notes": ["The change that spin–orbit coupling makes to the gap is from HSE06 made self-consistent with it."], "structure": {"cell": {"a": 9.32, "c": 7.764}, "sites": [["Rb", "3a", 0, 0, 0], ["Na", "18g", 0.3389, 0, 0.5], ["Sb", "3b", 0, 0, 0.5], ["O", "18h", 0.1033, 0.8967, 0.654]], "relaxed_in": "r²SCAN", "starting_structure": "a calculated one, made by putting other elements into a structure from the Materials Project or the Crystallography Open Database and relaxing it with the learned potential PET-OMat"}, "values": {"band_gap_eV": 3.49, "gap_type": "direct", "valence_top_at": "Γ", "conduction_bottom_at": "Γ", "least_direct_gap_eV": 3.49, "band_gap_with_spin_orbit_eV": 3.49, "least_direct_gap_with_spin_orbit_eV": 3.49}, "ground_state": {"method": "r²SCAN", "program": "dft", "energy_above_hull_meV_per_atom": 49, "band_gap_eV": 2.51, "band_gap_with_spin_orbit_eV": 2.51, "magnetic_order": "none"}, "run_times": {"this_property": ["HSE06 single point with band energies (14 atoms, 54 k-points, bands at 3 k-points): 21 s on 16 vCPUs (Intel Xeon).", "HSE06 single point (14 atoms, 3×3×3 k-mesh): 10 s on 16 vCPUs (Intel Xeon).", "HSE06+SOC single point (14 atoms, 3×3×3 k-mesh): 22 s on 16 vCPUs (AMD EPYC).", "Together these used 14 vCPU-minutes."]}}